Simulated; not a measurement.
{"formula": "LiSrPd", "space_group": "P4/nmm", "property": "Bader charges", "method": {"name": "r²SCAN, with Bader's analysis of the density", "program": "our DFT code", "known_error": "In our tests on over 100 crystals, our DFT code's and VASP's mean charges of an element differed by 0.01 e in the median, and by about 0.3 e at most, in perchlorates, where our DFT code's match a calculation with all the electrons."}, "notes": ["A Bader charge is not an oxidation state: in a salt it's usually smaller, and in an alloy it also counts how the atoms share the space.", "Our own script averages the atoms' charges, and gives any maximum of the density on a bond between two like atoms of a non-metal or metalloid to those atoms.", "Electrons between the atoms, as in an electride, count as an atom's unless the density has a maximum there."], "structure": {"origin_choice": 2, "cell": {"a": 4.28, "c": 7.748}, "sites": [["Li", "2a", 0.75, 0.25, 0], ["Sr", "2c", 0.25, 0.25, 0.3326], ["Pd", "2c", 0.25, 0.25, 0.7749]], "relaxed_in": "r²SCAN", "starting_structure": "a calculated one from the Open Quantum Materials Database"}, "values": {"mean_charges_e": {"Li": 0.85, "Sr": 1.23, "Pd": -2.08}, "mean_basin_volumes_Å3": {"Li": 3.9, "Sr": 22.0, "Pd": 45.1}}, "ground_state": {"method": "r²SCAN", "program": "our DFT code", "energy_above_hull_meV_per_atom": 0, "magnetic_order": "none"}, "run_times": {"this_property": ["Our DFT code, r²SCAN single point with Bader charges (6 atoms, 640 k-points): 6 s on 4 vCPUs (AMD EPYC)."]}}